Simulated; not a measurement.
{"formula": "Sr2PN3", "space_group": "Cmcm", "property": "relaxed structure and formation energy", "method": {"name": "r²SCAN", "program": "dft", "known_error": "On compounds other than oxides and halides in our tests, it missed measured formation enthalpies by 0.06 eV per atom and volumes by 1.6% on average. Its competing phases and elements may have used any of our builds. Put on one zero, their energies agreed within 0.13 meV per atom in nine of ten, but about one magnetic run in fifty ended in another state."}, "notes": ["A learned potential took the relaxation's first steps, and DFT finished it. No distortion of lower symmetry was looked for, except any that an order of spins or orbitals brings, so the crystal may be unstable against one.", "The hull is built from a list of measured and predicted phases of these elements, in the same method. Most of those were relaxed by a learned potential and then loosely by DFT, which in a few left the potential's cell as it was.", "A label such as N1 counts that element's sites, in the structure's order.", "The formation energy is relative to fcc Sr (ferromagnetic in r²SCAN, unlike the real metal; the moments lower that metal by about 8 meV per Sr atom), black P (measured enthalpies usually start from red P or else from white P, which lies higher) and N₂ molecules.", "The gap in r²SCAN is typically 20 to 30% too narrow, by our tests."], "structure": {"cell": {"a": 11.311, "b": 5.995, "c": 5.348}, "sites": [["Sr", "8g", 0.149, 0.2711, 0.25], ["P", "4c", 0, 0.8291, 0.25], ["N", "4a", 0, 0, 0], ["N", "8g", 0.1256, 0.697, 0.25]], "relaxed_in": "r²SCAN", "before_relaxation": {"source": "a guess, made by putting other elements into another crystal's structure, and relaxing or resizing it with learned potentials", "space_group": "Cmcm", "cell": {"a": 11.215, "b": 6.018, "c": 5.349}, "sites": [["Sr", "8g", 0.1493, 0.2749, 0.25], ["P", "4c", 0, 0.8299, 0.25], ["N", "4a", 0, 0, 0], ["N", "8g", 0.1259, 0.6959, 0.25]]}}, "values": {"formation_energy_eV_per_atom": -1.109, "energy_above_hull_meV_per_atom": 96, "cohesive_energy_eV_per_atom": 4.67, "band_gap_eV": 2.07, "gap_is_direct": false, "least_direct_gap_eV": 2.33, "density_g_per_cm3": 4.55, "volume_Å3_per_atom": 15.11, "magnetic_order": "none", "dimensions_of_bonding": 3, "is_polar": false, "nearest_neighbours_Å": {"P–N": 1.63, "Sr–N": 2.57}, "neighbours": {"Sr": "6 N at 2.57 to 2.70 Å [1 more N at 3.45 Å]", "P": "4 N (2 at 1.63 and 2 at 1.68 Å)", "N1": "2 P at 1.68 Å (180° apart) and 4 Sr at 2.70 Å", "N2": "1 P at 1.63 Å and 4 Sr (1 at 2.57, 1 at 2.59 and 2 at 2.69 Å)"}, "shortest_distances_of_other_pairs_Å": {"Sr–Sr": 3.37}, "lowest_mixture_of_other_formulas": [{"formula": "Sr3P3N7", "space_group": "P2/c", "share_of_atoms": 0.722, "formation_energy_eV_per_atom": -1.172, "structure_is_from": "OQMD"}, {"formula": "Sr2N", "space_group": "R-3m", "share_of_atoms": 0.167, "formation_energy_eV_per_atom": -0.683, "structure_is_from": "the Materials Project"}, {"formula": "SrN", "space_group": "C2/m", "share_of_atoms": 0.111, "formation_energy_eV_per_atom": -0.679, "structure_is_from": "the Materials Project"}], "energy_above_that_mixture_meV_per_atom": -73}, "notes_on_the_results": {"notes": ["Through its 6 N, Sr shares edges with 5 Sr and 3 P, and corners with 8 Sr (Sr–N–Sr 94 to 180°) and 2 P. Through its 4 N, P shares edges with 6 Sr, and corners with 4 Sr and 2 P (P–N–P 180°).", "The crystal lies 96 meV per atom above another structure of this formula, one built by analogy with a form of Ca₂PN₃, in space group Cmce. That structure has a formation energy of −1.204 eV per atom and 14.4 Å³ per atom, and is listed with 24 atoms in its primitive cell. On its own mesh of k-points, that structure's gap is 2.6 eV in r²SCAN.", "The relaxed crystal is itself among the listed phases, one built by analogy with a form of Mg₂PN₃.", "No moments survive from a start with parallel spins.", "The band gap is indirect, from the zone-boundary point k = (0.5, 0.5, 0) to Γ. The least direct gap lies at Γ. Here k is in the reciprocal axes of the conventional cell."]}, "run_times": {"relaxation_and_ground_state": ["The learned potential PET-MAD, first guess at the structure, which DFT may not use (12 atoms): 14 s on 4 vCPUs (Intel Xeon).", "r²SCAN single point, 2 runs (12 atoms): 10 s (48 k-points, spin-polarised) and 10 s (240 k-points) on 4 vCPUs (AMD EPYC).", "r²SCAN relaxation (12 atoms, 48 k-points, 8 steps): 13 s on 4 vCPUs (AMD EPYC).", "r²SCAN single point with band energies, 3 runs (12 atoms, 48 k-points): from 6 s (bands at 19 k-points) to 12 s (bands at 76 k-points) on 4 vCPUs (AMD EPYC), summing to 24 s.", "Together these used 4.7 vCPU-minutes."]}}